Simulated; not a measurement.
{"film": "amorphous In–Ga–Zn oxide (In:Ga:Zn = 2:1:1)", "defect": "two H in an oxygen vacancy", "method": "Plane-wave PAW DFT in VASP 6.6.1, with the potentials In_d, Ga_d_GW, Zn, O and H, at 450 eV, in a periodic amorphous cell of about 72 metal atoms, made self-consistent at the one k-point (¼, ¼, ¼). Each run begins with a rough one in PBEsol, which in a charged cell gives a BRMIX warning, as it starts from neutral atoms. Every run is a single point at a structure that r²SCAN relaxed in our DFT code, in a cell that a learned potential had quenched. A defect's structure is a minimum from a search about one site. It needn't be the lowest there, nor its charge the stable one. The cell has one defect for about 100 O, and a uniform background cancels any charge. Its O are matched to the perfect film's by the least movement, which also names any vacant site, and a distance from the defect is from the nearest of that site and its H. r²SCAN and LAK are meta-GGAs, and HSE06 is a screened hybrid. A shift is a core electron's binding energy, as XPS sees it, less its element's mean in the perfect cell. An initial-state shift has no hole, and is that of the depth of r²SCAN's 1s level, for the metals too. A shift with the hole comes from the cost in total energy of taking an electron from one atom's O 1s, In 3d, Ga 2p or Zn 2p shell and out of the cell, while the valence electrons relax, without spin, and the atoms and the other core electrons are held. That cost less the 1s level's depth is set against its mean over eight O, or two atoms of that metal, drawn at random from the perfect cell, and the difference is added to the initial-state shift. A defect's cell is aligned with the perfect one on the levels of the half of the atoms that lie furthest from the defect. The atoms described are any hydroxyl's O, the nearest metal to any H on metal and, where electrons are trapped, the nearby metal or pair of metals whose spheres gain most s electrons in r²SCAN. Beside an H, those must also match the metals that hold the electrons in our DFT code. If that leaves no O or no metal, the most changed one is added, which is that within 4 Å whose 1s level the defect moves most, up or down. In, Ga and Zn count as bonded to O within 2.65, 2.35 and 2.5 Å, and to H within 2.45, 2.2 and 2.25, and H to O within 1.3.", "film's_making": "The film is modelled by 8 cubic, periodic and stoichiometric cells of 171 atoms, with no surface and no hydrogen of their own. A learned potential cooled each from a melt, at 10 K/ps from 1,900 to 700 K, at no pressure. r²SCAN relaxed the cells to zero pressure, though a cube keeps a shear stress of about 1 GPa, and aged them: it put a vacancy (neutral, and +2) or a proton at each O, or a hydride beside each metal atom, relaxed, undid that and relaxed again, and kept any form that was over 0.04 eV lower with no O–O or metal–metal bond. A wider search can still find lower ones. A sputtered or ALD film isn't made so, and its structure may differ.", "known_errors": "An initial-state shift can have the wrong sign beside a defect: in our first 450 or so defects, r²SCAN's hole added 0.4 to 1.0 eV at a hydroxyl, and took 0.3 to 1.0 eV from a metal with trapped electrons, 0.2 ± 0.1 from a hydride's metal and 0.1 ± 0.2 from an O beside a vacancy. Beside a charged defect that was alone, with no free carriers, the shifts would be roughly 0.2 eV higher for each positive charge and lower for each negative one, which can be 100% of them, and that isn't added. The few drawn atoms leave the zero of the shifts with a hole unsure by about 0.04 eV, or 8% of a shift of 0.5 eV. In five defects' cells, a cutoff of 600 eV or four k-points moved r²SCAN's shifts by at most 0.01 eV, or 2% of their mean size. Between gases, such shifts were within about 5% of those of PySCF with all electrons, though each metal had only two or three gases. No larger cell was tried, and no second code has repeated a film.", "lab_check": "Against hydroxyls' measured O 1s shifts in eight crystalline hydroxides and oxyhydroxides, r²SCAN's were 14% (0.16 eV) off on average, mostly too small, which passes our bar of 25%. LAK's and HSE06's were 12% off. In amorphous InGaZnO₄, ZnGa₂O₄ and ZnAl₂O₄, seven separations of O 1s from a metal's line, less the same in that metal's own oxide, were 92% (0.23 eV) off in r²SCAN, which misses that bar, though the sources themselves scatter by 0.1 to 0.3 eV. The shifts of metal–metal bonds in GaSe and InSe had the right sign and were 33% too small, but are too few for a test. No shift at a vacancy or a hydride was checked.", "series": "XPS shifts: pairs of H in oxygen vacancies in amorphous In–Ga–Zn oxide (In:Ga:Zn = 2:1:1)", "cell": {"name": "cell 4, site 132", "atoms_with_no_defect": "In36 Ga18 Zn18 O99", "side_Å": 13.0, "film's_density_g/cm³": 6.1}, "charge": "0", "hydrogen_is": "two H on metals", "metals_about_the_vacant_site_in_the_perfect_film": "InGaZn2", "atoms_within_4_Å_of_the_defect_or_described_below,_by_their_numbers_in_this_cell,_xyz_in_Å": "the vacant site: -0.60 -0.55 -0.62; H 170: 0.00 0.00 0.00; H 171: -0.43 -1.63 -1.70; Ga 38: -1.18 -2.51 -0.63; Zn 57: -1.15 0.71 0.96; In 10: 1.11 -0.40 -1.42; Zn 67: -2.08 0.45 -1.91; O 165: -0.36 0.53 -2.83; O 93: -2.76 -1.43 -2.45; Ga 44: -1.84 -2.77 -3.39; O 168: -1.35 -3.93 -1.90; O 163: -0.09 -2.60 0.82; O 120: -2.80 0.67 -0.17; O 78: 0.20 1.91 1.76; O 116: 2.05 -1.76 -2.63; O 135: -2.71 -2.12 0.28; O 134: 1.88 1.57 -1.39; O 108: -0.71 -1.81 -4.53; O 157: 2.75 -1.19 -0.15; O 143: -1.69 -0.34 2.61; Zn 66: 1.66 0.98 2.68; O 132: 1.65 -0.91 2.71; In 25: 1.67 2.94 0.35; Ga 52: 1.80 -3.10 -3.83; In 2: 1.94 -2.50 1.32; Zn 59: 0.44 2.21 -2.62; O 169: 2.98 1.52 1.25; O 119: 2.17 -3.76 -0.50; In 34: -1.13 0.26 -4.80; O 125: -1.99 3.05 0.83; In 30: -4.32 -0.87 -0.25; Ga 43: -2.85 -1.97 2.13; O 91: 0.48 -4.36 -4.28; In 26: -0.09 -1.54 3.58; Zn 70: -0.09 -5.42 -2.78; Ga 37: 3.37 -2.69 -1.47", "atoms": [{"line": "O 1s of atom 120", "is": "the most changed O within 4 Å", "neighbours_(and_how_many_O_each_metal_has)": "Zn at 1.90 Å (4 O), Zn at 2.01 Å (4 O), In at 2.17 Å (5 O), In at 2.25 Å (5 O)", "from_the_defect_Å": 2.56, "in_the_perfect_film": "Zn at 2.00 Å (5 O), Zn at 2.03 Å (4 O), In at 2.11 Å (5 O), In at 2.19 Å (5 O)", "moved_from_there_Å": 0.17, "initial-state_shift_in_r²SCAN_eV": 0.21, "of_which_the_change_from_the_perfect_film_eV": 0.34, "shift_with_the_hole_eV": {"r²SCAN": 0.12, "LAK": 0.1, "HSE06": 0.12}}, {"line": "Zn 2p of atom 57", "is": "the nearest metal to an H on metal", "neighbours": "O at 1.97, 2.01, 2.03 and 2.49 Å; H at 1.66 Å; nearest metal Zn at 3.04 Å", "from_the_defect_Å": 1.66, "in_the_perfect_film": "O at 1.95, 2.00, 2.03 and 2.03 Å; nearest metal Zn at 2.90 Å", "moved_from_there_Å": 0.17, "initial-state_shift_in_r²SCAN_eV": 0.47, "of_which_the_change_from_the_perfect_film_eV": 0.41, "shift_with_the_hole_eV": {"r²SCAN": 0.17, "LAK": 0.2, "HSE06": 0.17}}, {"line": "Ga 2p of atom 38", "is": "the nearest metal to an H on metal", "neighbours": "O at 1.81, 1.82 and 1.91 Å; H at 1.57 Å; nearest metal Ga at 2.85 Å", "from_the_defect_Å": 1.57, "in_the_perfect_film": "O at 1.82, 1.83, 1.87 and 1.87 Å; nearest metal Ga at 2.98 Å", "moved_from_there_Å": 0.22, "initial-state_shift_in_r²SCAN_eV": 0.16, "of_which_the_change_from_the_perfect_film_eV": 0.24, "shift_with_the_hole_eV": {"r²SCAN": 0.0, "LAK": -0.02, "HSE06": -0.02}}], "other_atoms_within_4_Å": {"columns": "the atom (and its neighbours), its distance from the defect in Å, its initial-state shift in r²SCAN, and the change in that from the perfect film, in eV", "rows": ["In 10 (4 O and 2 H, was 5 O) 1.84 0.22 0.20", "Zn 67 (4 O, was 5 O) 2.21 0.23 0.52", "O 165 (In2Zn2) 2.44 0.38 0.29", "O 93 (InGaZn) 2.45 -0.05 0.07", "Ga 44 (4 O) 2.47 0.20 0.30", "O 168 (Ga3Zn, was Ga2Zn) 2.48 0.75 0.17", "O 163 (In2Ga) 2.56 -0.35 0.14", "O 78 (In2Zn2) 2.61 -0.30 -0.11", "O 116 (InGa2) 2.65 -0.07 -0.16", "O 135 (InGa2) 2.78 -0.14 -0.05", "O 134 (In3Zn) 2.82 -0.04 -0.12", "O 108 (In2Ga) 2.85 0.24 0.11", "O 157 (In3Ga) 3.00 0.20 -0.03", "O 143 (In2GaZn) 3.13 0.37 0.00", "Zn 66 (4 O) 3.30 -0.40 0.07", "O 132 (In2Zn) 3.31 -0.46 0.01", "In 25 (6 O) 3.40 0.18 -0.03", "Ga 52 (4 O) 3.41 0.23 -0.01", "In 2 (6 O) 3.43 -0.67 0.07", "Zn 59 (4 O) 3.46 -0.03 -0.04", "O 169 (In2GaZn) 3.57 0.12 -0.01", "O 119 (InGa2) 3.57 -0.50 -0.05", "In 34 (5 O) 3.70 0.43 0.22", "O 125 (In3Zn, was In3) 3.74 -0.26 0.07", "In 30 (5 O) 3.76 0.38 0.14", "Ga 43 (5 O) 3.83 -0.04 0.04", "O 91 (In2GaZn) 3.86 0.53 -0.01", "In 26 (5 O) 3.90 0.14 0.04", "Zn 70 (4 O) 3.95 0.37 0.05", "Ga 37 (6 O) 3.95 -0.04 -0.10"]}, "initial-state_shifts_in_r²SCAN_of_the_cell's_98_O": {"mean_change_from_the_perfect_film_of_the_17_within_4_Å_eV": 0.04, "greatest_eV": {"here": 0.9, "at_the_same_sites_in_the_perfect_film": 0.83}, "number_over_+0.8_eV": {"here": 1, "at_the_same_sites_in_the_perfect_film": 1}}, "mean_seconds_for_one_hole_on_16_vCPUs,_with_the_last_two_starting_from_r²SCAN's_orbitals": {"the start in PBEsol": 282, "r²SCAN": 467, "LAK": 602, "HSE06": 2795}, "run_times": ["r²SCAN ground state, with core levels and field gradients, in VASP, 2 runs (171 to 172 atoms): 772 to 916 s each on 16 vCPUs (AMD EPYC).", "single points with a core hole in r²SCAN, then LAK, then HSE06, in VASP, 3 runs (172 atoms): 3,761 to 4,682 s each on 16 vCPUs (AMD EPYC).", "LAK ground state, with core levels and field gradients, in VASP (172 atoms): 1,031 s on 16 vCPUs (AMD EPYC).", "HSE06 ground state, with core levels and field gradients, in VASP (172 atoms): 3,226 s on 16 vCPUs (Intel Xeon)."]}